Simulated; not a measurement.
{"formula": "NiFeTe2", "space_group": "P-4m2", "property": "one free layer's structure and bands, and the energy to peel it off the crystal", "method": {"name": "r²SCAN+rVV10", "program": "dft", "known_error": "Layers with moments or a Hubbard U are all but untested against measurement, and in our tests of r²SCAN+rVV10 on others its exfoliation energies lay within the wide scatter of measurements for three crystals and 35% under the one measurement for a fourth, and of gapless layers only graphene has been compared, whose work function it put 0.3 eV too low."}, "notes": ["The layer's values leave out spin–orbit coupling.", "The free layer keeps the order of spins that it has within the crystal, though the crystal as a whole is antiferromagnetic, and no other was tried.", "r²SCAN can give a metal moments that the real one lacks, so the layer's may be false, and so may the bands that it has with them.", "The shortest contact between the crystal's layers is Te–Te.", "The layer was relaxed with about 14 Å of vacuum between its images, keeping its symmetry, and wasn't tested for distortions or unstable vibrations. Its cell is converged to about 0.3% by its stress, with any steps made between relaxations in fixed cells.", "The space group and the ground state are the bulk crystal's, as are the sizes of the errors in the later notes, though their warnings about the method hold for the layer too.", "The remaining notes are on the crystal's structure and ground state.", "r²SCAN+rVV10 can give a metal moments that are too large, or that the real one lacks, and can choose the wrong order."], "structure": {"free_layer": {"layer_group_in_its_standard_setting": "p-42m", "cell": {"a": 5.352, "b": 5.352, "gamma": 90.0}, "columns": ["element", "x", "y", "height_Å", "moment_within_its_sphere_μB"], "atoms": [["Ni", 0.0, 0.5, 0.0, -0.44], ["Ni", 0.5, 0.0, 0.0, -0.44], ["Fe", 0.0, 0.0, 0.0, -3.18], ["Fe", 0.5, 0.5, 0.0, 2.93], ["Te", 0.2544, 0.7456, -1.723, -0.04], ["Te", 0.7457, 0.2544, -1.723, -0.04], ["Te", 0.2544, 0.2544, 1.723, -0.04], ["Te", 0.7457, 0.7456, 1.723, -0.04]], "relaxed_in": "r²SCAN+rVV10"}, "bulk_crystal": {"cell": {"a": 3.8, "c": 6.243}, "sites": [["Ni", "1a", 0, 0, 0], ["Fe", "1b", 0.5, 0.5, 0], ["Te", "2g", 0, 0.5, 0.2733]], "relaxed_in": "r²SCAN+rVV10", "starting_structure": "a calculated one from the Alexandria database"}}, "values": {"exfoliation_energy_meV_per_Å2": 25.6, "exfoliation_energy_meV_per_atom": 92, "layer_band_gap_eV": 0.0, "layer_states_at_fermi_level_per_eV_per_atom": 0.6, "layer_work_function_eV": 4.74, "layer_magnetic_order": "ferrimagnetic", "layer_net_moment_μB_per_formula_unit": 0.7, "layer_thickness_between_outermost_nuclei_Å": 3.45, "layer_strain_when_freed_percent": -0.4, "layer_spacing_in_the_crystal_Å": 6.24, "shortest_contact_between_layers_Å": 3.9}, "ground_state": {"method": "r²SCAN+rVV10", "program": "dft", "energy_above_hull_meV_per_atom": 58, "magnetic_order": "antiferromagnetic"}, "run_times": {"this_property": ["r²SCAN+rVV10 single point, 4 runs (8 atoms, spin-polarised): from 12 s (121 k-points, cell with vacuum) to 44 s (11×11×11 k-mesh) on 16 vCPUs (AMD EPYC), summing to 91 s.", "r²SCAN+rVV10 relaxation in a fixed cell, 3 runs (8 atoms, 121 k-points, spin-polarised, cell with vacuum): from 18 s (4 steps) to 24 s (5 steps) on 16 vCPUs, summing to 62 s.", "r²SCAN+rVV10 single point with band energies (8 atoms, 121 k-points, bands at 69 k-points, spin-polarised, cell with vacuum): 32 s on 16 vCPUs (AMD EPYC).", "Together these used 49 vCPU-minutes."]}}